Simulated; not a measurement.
{"material": "amorphous SiO₂/largely crystalline HfO₂ with an oxide layer of 50% Nb and 50% Tl", "family": "dipole layers between amorphous silica and largely crystalline hafnia", "design": {"dopant": "Nb", "codopant": "Tl", "share": 50}, "added_cations_1e14_per_cm2": {"Nb": 3.63, "Tl": 3.63}, "method": "Learned potentials made this structure. NEP89 quenched the two films, and PET-MAD relaxed them, and then, with every mass set to 25 u, melted the middle of the stack at 5000 K, held it at 3200 K for 4.5 ps, cooled it to 1400 K in 9 ps and then to 100 K, and relaxed it. r²SCAN at 500 eV (PAW, Γ point, dipole correction) then relaxed it for up to 12 steps, towards 0.12 eV/Å. Atoms tagged 0 stayed where the potentials put them, and those tagged 2 moved as one body. The undoped stacks' and crystalline oxides' values were calculated beforehand in the DFT code, with the same PAW files. A threshold shift is the vacuum step of a blank, which is the same stack with a layer of HfO₂, less this stack's.", "check_against_measurements": "This method missed its check: for six elements, differences between mean shifts were 0.32 V off, where 0.25 was allowed and predicting no change gives 0.44. That supports a large change's direction, and not its size. The other quantities are unchecked. No measured shift was compared for Nb. No measured shift was compared for Tl.", "limits": "There is no silicon channel, gate metal or fixed charge, and the layer was put at the interface by hand. The potentials have no explicit long-range electrostatics. PET-MAD's energies favour large dipoles more than r²SCAN's do, so it probably exaggerates differences between layers. The slab's free faces can set its gap. The melt's height is fixed by an assumed volume for each oxide, which the added thickness mostly repeats.", "note": "This is one small glass. Its step scatters from glass to glass by 0.6 to 1.2 V, depending on the layer, so only the mean of many is a prediction. A state's shares are as the DFT code divides it among the atoms, and another division would give other shares.", "zero_of_the_shifts": "The blank only adds HfO₂ to HfO₂, which should shift nothing, yet its vacuum step lies 0.26 ± 0.05 V from that of the stack with no layer, for an unknown cause. So the zero of these shifts is unsure by about that much, and those from the blank were mostly more negative than the measured ones.", "threshold_shift_of_all_cells_V": {"mean": -0.577, "standard_error": 0.077, "cells": 125, "mean_from_the_stack_with_no_layer": -0.313}, "r2SCAN": {"vacuum_step_hafnia_less_silica_eV": -0.913, "slab_gap_eV": 3.767, "highest_filled_state_shares": {"Si": 0.0, "O": 0.86, "Hf": 0.03, "Tl": 0.09, "Nb": 0.02}, "lowest_empty_state_shares": {"Si": 0.0, "O": 0.31, "Hf": 0.07, "Tl": 0.08, "Nb": 0.54}, "threshold_shift_V": -0.703, "largest_force_left_eV_per_angstrom": 0.089, "dopants": {"Nb": {"effective_coordination_number": 4.33, "oxygen_bond_angstrom": 1.908, "share_of_its_oxygens_on_Si": 0.12, "share_of_its_oxygens_on_Hf": 0.59}, "Tl": {"effective_coordination_number": 3.79, "oxygen_bond_angstrom": 2.711, "share_of_its_oxygens_on_Si": 0.07, "share_of_its_oxygens_on_Hf": 0.64}}, "Si_O_Si_bridges": 47, "oxygens_on_one_Si": 2, "O_O_bonds": 0}, "structure_from_the_learned_potentials": {"cell_angstrom": [10.5, 10.5, 29.0], "elements": "Si O Si O O O O O O Si O O O O Si Si O Si O Si O O O O Si O Si Si O O Si O O Si Si Si O O O Si O Si O O O Si Si Si Si O O O O O O O O O O O Si Si O O Si O O Si O O O O Hf O O O O O O O O O O O Hf Hf Hf O Hf O O O O O Hf Hf O O Hf O Hf O O O Hf O O O O Hf Hf O O Hf O O O O Hf Hf O O Hf Hf O O Hf O O Hf O O O Hf Hf O O O Hf O Hf O Hf O Tl Nb Tl Tl O O O O O O Nb O Nb O O O Tl Nb O O", "tags": "11101010110010101110000110000110000010011010110111100110111000100001110011112122211211121222111221212222121122212221211121121112211112211221222211111111111111111111", "positions_angstrom": [[5.291, 9.56, 11.327], [2.318, 0.006, 11.593], [2.555, 9.116, 12.381], [9.895, 1.526, 5.943], [6.209, 2.98, 12.017], [2.95, 8.216, 5.22], [4.168, 8.896, 12.296], [3.954, 6.67, 8.645], [8.655, 2.111, 11.861], [9.86, 1.087, 11.576], [7.539, 0.433, 5.174], [5.524, 9.154, 5.145], [1.677, 7.888, 11.686], [8.316, 4.594, 7.586], [8.152, 9.194, 11.198], [4.426, 3.384, 8.468], [10.272, 1.014, 9.994], [7.212, 4.504, 8.763], [1.947, 2.285, 10.228], [0.412, 2.685, 6.485], [1.203, 8.597, 7.132], [1.874, 0.763, 8.11], [1.94, 2.366, 6.069], [7.115, 5.867, 9.682], [7.635, 6.173, 11.204], [10.326, 4.081, 5.921], [7.068, 9.426, 5.616], [8.041, 10.284, 8.215], [0.317, 2.795, 8.114], [5.23, 8.767, 9.903], [2.13, 1.616, 11.702], [9.375, 7.399, 7.166], [2.1, 6.208, 6.715], [9.219, 7.242, 5.548], [4.06, 9.236, 5.875], [2.875, 1.327, 6.92], [0.65, 1.674, 12.415], [3.12, 4.274, 8.14], [8.546, 5.795, 5.223], [7.704, 3.302, 11.363], [6.748, 9.344, 12.016], [1.636, 7.568, 5.942], [8.462, 7.591, 11.161], [5.764, 4.244, 8.115], [7.543, 3.25, 9.748], [4.882, 2.25, 11.389], [8.265, 1.59, 6.051], [4.095, 8.262, 8.866], [1.506, 7.69, 10.067], [4.583, 2.995, 10.007], [7.811, 9.918, 9.765], [0.289, 7.352, 5.016], [3.415, 0.221, 5.876], [7.927, 4.392, 14.112], [2.668, 8.675, 9.509], [9.588, 9.929, 7.879], [6.574, 6.297, 12.434], [5.146, 0.664, 11.14], [9.326, 10.072, 11.922], [7.849, 1.303, 7.63], [10.303, 8.498, 7.929], [2.657, 5.803, 8.189], [1.637, 6.181, 9.432], [7.112, 9.356, 7.248], [8.732, 4.411, 6.042], [4.313, 8.902, 7.426], [8.168, 8.371, 5.014], [0.952, 1.686, 9.099], [2.11, 9.187, 13.934], [0.075, 8.195, 9.503], [4.19, 2.051, 7.566], [7.878, 3.098, 5.549], [4.322, 10.106, 18.449], [8.024, 5.875, 16.224], [0.67, 5.86, 20.427], [8.188, 9.804, 16.538], [0.716, 4.246, 23.985], [4.369, 3.114, 19.713], [4.218, 4.246, 23.985], [0.717, 9.495, 23.985], [9.469, 1.837, 21.976], [4.344, 0.572, 20.328], [0.612, 3.252, 19.722], [7.718, 9.494, 23.985], [7.666, 9.716, 18.746], [7.57, 4.763, 18.271], [6.043, 7.089, 19.872], [4.219, 9.494, 23.985], [2.278, 6.95, 19.836], [5.968, 9.812, 22.165], [5.966, 1.839, 21.976], [9.469, 9.811, 22.164], [5.987, 5.91, 18.256], [3.768, 9.736, 16.564], [9.879, 0.712, 16.506], [2.467, 8.344, 23.556], [4.214, 7.054, 23.923], [8.751, 7.867, 18.055], [9.469, 3.095, 23.558], [9.773, 2.472, 17.613], [4.218, 5.679, 22.455], [7.72, 4.245, 23.986], [7.72, 7.053, 23.926], [4.219, 1.805, 23.932], [9.426, 6.974, 19.842], [2.468, 4.564, 22.167], [7.77, 8.368, 20.225], [6.085, 0.722, 18.284], [9.469, 4.559, 22.163], [5.968, 3.094, 23.559], [9.469, 8.344, 23.556], [1.789, 6.011, 18.067], [0.718, 7.053, 23.929], [4.22, 0.432, 22.46], [2.462, 7.09, 21.972], [4.166, 6.3, 20.29], [0.719, 1.804, 23.931], [9.567, 0.155, 18.588], [8.827, 3.57, 15.68], [1.124, 9.866, 18.826], [2.47, 1.842, 21.977], [7.252, 3.44, 16.842], [9.506, 1.948, 19.713], [2.468, 3.096, 23.56], [0.787, 0.769, 20.32], [0.512, 8.26, 19.797], [2.523, 2.292, 19.751], [5.969, 4.562, 22.167], [5.969, 7.088, 21.973], [5.975, 1.991, 19.899], [7.648, 5.814, 20.287], [3.638, 1.081, 14.668], [7.742, 0.647, 20.31], [7.719, 0.429, 22.458], [0.718, 5.681, 22.456], [5.218, 5.325, 14.907], [8.842, 1.701, 15.107], [7.718, 1.803, 23.927], [0.72, 0.432, 22.459], [9.502, 5.31, 18.52], [7.72, 5.679, 22.456], [9.471, 7.087, 21.974], [5.968, 8.344, 23.555], [2.469, 9.816, 22.168], [4.159, 6.922, 16.647], [0.782, 4.406, 17.937], [4.428, 3.113, 16.263], [6.527, 0.384, 14.723], [9.914, 7.78, 15.108], [2.592, 0.813, 18.401], [2.317, 3.37, 17.934], [6.952, 7.77, 14.907], [8.41, 4.771, 11.588], [5.78, 8.667, 18.608], [8.469, 7.827, 16.119], [2.911, 8.732, 19.087], [2.437, 10.497, 15.367], [3.486, 2.334, 12.259], [1.044, 1.251, 15.483], [0.182, 4.449, 16.135], [1.151, 6.283, 14.391], [6.791, 5.888, 14.337], [7.693, 3.122, 19.557], [0.834, 9.704, 16.88]]}, "structure_after_r2SCAN": {"cell_angstrom": [10.5, 10.5, 29.0], "elements": "Si O Si O O O O O O Si O O O O Si Si O Si O Si O O O O Si O Si Si O O Si O O Si Si Si O O O Si O Si O O O Si Si Si Si O O O O O O O O O O O Si Si O O Si O O Si O O O O Hf O O O O O O O O O O O Hf Hf Hf O Hf O O O O O Hf Hf O O Hf O Hf O O O Hf O O O O Hf Hf O O Hf O O O O Hf Hf O O Hf Hf O O Hf O O Hf O O O Hf Hf O O O Hf O Hf O Hf O Tl Nb Tl Tl O O O O O O Nb O Nb O O O Tl Nb O O", "tags": "11101010110010101110000110000110000010011010110111100110111000100001110011112122211211121222111221212222121122212221211121121112211112211221222211111111111111111111", "positions_angstrom": [[5.214, 9.542, 11.338], [2.226, -0.041, 11.555], [2.451, 9.084, 12.381], [9.895, 1.526, 5.943], [6.16, 2.91, 11.982], [2.95, 8.216, 5.22], [4.082, 8.923, 12.338], [3.954, 6.67, 8.645], [8.658, 2.169, 11.868], [9.824, 1.105, 11.578], [7.539, 0.433, 5.174], [5.524, 9.154, 5.145], [1.656, 7.83, 11.658], [8.316, 4.594, 7.586], [8.084, 9.22, 11.214], [4.426, 3.384, 8.468], [10.246, 1.028, 9.994], [7.213, 4.516, 8.762], [1.936, 2.266, 10.24], [0.412, 2.685, 6.485], [1.203, 8.597, 7.132], [1.874, 0.763, 8.11], [1.94, 2.366, 6.069], [7.126, 5.898, 9.636], [7.532, 6.201, 11.189], [10.326, 4.081, 5.921], [7.068, 9.426, 5.616], [8.041, 10.284, 8.215], [0.317, 2.795, 8.114], [5.186, 8.724, 9.932], [2.094, 1.568, 11.704], [9.375, 7.399, 7.166], [2.1, 6.208, 6.715], [9.219, 7.242, 5.548], [4.06, 9.236, 5.875], [2.875, 1.327, 6.92], [0.624, 1.668, 12.416], [3.12, 4.274, 8.14], [8.546, 5.795, 5.223], [7.652, 3.326, 11.397], [6.676, 9.378, 12.026], [1.636, 7.568, 5.942], [8.375, 7.612, 11.201], [5.764, 4.244, 8.115], [7.54, 3.288, 9.772], [4.832, 2.206, 11.365], [8.265, 1.59, 6.051], [4.07, 8.258, 8.863], [1.483, 7.663, 10.048], [4.529, 3.003, 10.013], [7.779, 9.921, 9.76], [0.289, 7.352, 5.016], [3.415, 0.221, 5.876], [7.385, 4.223, 14.018], [2.629, 8.66, 9.477], [9.588, 9.929, 7.879], [6.338, 6.294, 12.283], [5.054, 0.629, 11.056], [9.266, 10.099, 11.922], [7.849, 1.303, 7.63], [10.303, 8.498, 7.929], [2.657, 5.803, 8.189], [1.62, 6.16, 9.411], [7.112, 9.356, 7.248], [8.732, 4.411, 6.042], [4.313, 8.902, 7.426], [8.168, 8.371, 5.014], [0.942, 1.68, 9.103], [1.873, 9.155, 13.882], [0.049, 8.174, 9.498], [4.19, 2.051, 7.566], [7.878, 3.098, 5.549], [3.574, 9.784, 18.446], [7.345, 5.678, 16.115], [-0.08, 5.552, 20.428], [7.483, 9.54, 16.546], [-0.04, 3.949, 23.999], [3.63, 2.805, 19.709], [3.461, 3.949, 23.999], [-0.039, 9.198, 24.0], [8.713, 1.54, 21.99], [3.58, 0.272, 20.338], [-0.131, 2.94, 19.745], [6.961, 9.197, 23.999], [6.921, 9.406, 18.753], [6.843, 4.426, 18.34], [5.288, 6.77, 19.877], [3.462, 9.198, 23.999], [1.534, 6.645, 19.841], [5.212, 9.515, 22.18], [5.21, 1.542, 21.99], [8.712, 9.515, 22.179], [5.283, 5.603, 18.261], [3.022, 9.382, 16.582], [9.114, 0.461, 16.498], [1.711, 8.047, 23.57], [3.458, 6.758, 23.937], [8.051, 7.593, 18.059], [8.712, 2.798, 23.572], [9.055, 2.193, 17.639], [3.462, 5.383, 22.469], [6.964, 3.948, 24.0], [6.964, 6.756, 23.94], [3.463, 1.508, 23.946], [8.684, 6.673, 19.85], [1.711, 4.267, 22.181], [7.024, 8.054, 20.22], [5.333, 0.405, 18.286], [8.712, 4.262, 22.177], [5.212, 2.798, 23.573], [8.712, 8.047, 23.571], [1.082, 5.692, 18.073], [-0.038, 6.756, 23.944], [3.463, 0.136, 22.474], [1.706, 6.793, 21.986], [3.418, 5.992, 20.306], [-0.038, 1.507, 23.945], [8.824, -0.132, 18.605], [8.099, 3.357, 15.64], [0.379, 9.571, 18.851], [1.713, 1.545, 21.991], [6.529, 3.242, 16.807], [8.766, 1.636, 19.733], [1.712, 2.8, 23.574], [0.05, 0.461, 20.335], [-0.231, 7.948, 19.796], [1.789, 1.972, 19.768], [5.213, 4.265, 22.181], [5.212, 6.791, 21.988], [5.209, 1.654, 19.915], [6.905, 5.508, 20.312], [2.876, 1.118, 15.091], [6.983, 0.327, 20.322], [6.963, 0.133, 22.472], [-0.039, 5.385, 22.47], [4.645, 5.288, 14.559], [8.048, 1.474, 15.131], [6.962, 1.506, 23.942], [-0.037, 0.135, 22.473], [8.751, 5.014, 18.515], [6.964, 5.382, 22.47], [8.715, 6.79, 21.988], [5.212, 8.048, 23.57], [1.713, 9.519, 22.182], [3.527, 6.686, 16.533], [0.052, 4.09, 17.962], [3.716, 3.177, 16.294], [5.796, 0.051, 14.836], [9.378, 7.52, 15.159], [1.858, 0.507, 18.404], [1.567, 3.038, 17.948], [6.418, 7.642, 14.829], [8.312, 4.82, 11.643], [5.03, 8.348, 18.62], [7.883, 7.562, 16.11], [2.164, 8.433, 19.119], [1.728, 10.326, 15.441], [3.464, 2.24, 12.294], [0.188, 0.912, 15.326], [-0.526, 4.156, 16.146], [0.528, 5.92, 14.456], [6.282, 5.787, 14.185], [6.932, 2.791, 19.576], [0.154, 9.516, 16.891]]}, "run_times": ["melt and quench of 2 cells with the learned potential PET-MAD, 64 runs (164 atoms): 2,164 to 11,485 s each on 4 vCPUs (AMD EPYC, Intel Xeon).", "r²SCAN relaxation, 126 runs (164 atoms): 118 to 1,470 s each on 16 vCPUs (AMD EPYC, Intel Xeon).", "HSE06 single point, 4 runs (164 atoms): 446 to 1,003 s each on 16 vCPUs (AMD EPYC, Intel Xeon)."]}